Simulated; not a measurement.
{"formula": "LaAuPb", "space_group": "P6_3/mmc", "property": "plasma frequency and Fermi velocity", "method": {"name": "r²SCAN", "program": "The DFT code and BoltzTraP2 26.3.1", "known_error": "In our tests on 28 metals, its plasma frequencies missed the measured ones by 13% in the median and were mostly too high, most of all in the magnets Fe and FeSn, at 1.7 and 2.6 times the measured."}, "notes": ["BoltzTraP2 interpolated the bands from 1680 irreducible k-points. The sums over the Fermi surface are at 300 K, without spin–orbit coupling. The plasma frequency is Drude's, unscreened. All electrons are taken to have one mean free path λ, which isn't calculated. Correlations that make electrons heavier are left out.", "The remaining notes are on the crystal's structure and ground state.", "A real form can lie above another if it is made at high pressure or temperature. DFT can also misrank two forms, as r²SCAN puts rutile above anatase, and hcp Co above bcc."], "structure": {"cell": {"a": 4.831, "c": 8.248}, "sites": [["La", "2a", 0, 0, 0], ["Au", "2c", "1/3", "2/3", 0.25], ["Pb", "2d", "1/3", "2/3", 0.75]], "relaxed_in": "r²SCAN", "starting_structure": "a calculated one from the Materials Project"}, "values": {"plasma_frequency_eV": 1.95, "rms_fermi_velocity_1e5_m_per_s": 4.88, "resistivity_times_mean_free_path_1e-16_ohm_m2": 69.2, "lowest_plasma_frequency_eV": 1.14, "highest_plasma_frequency_eV": 2.25, "resistivity_times_mean_free_path_along_best_axis_1e-16_ohm_m2": 55.1, "resistivity_times_mean_free_path_along_worst_axis_1e-16_ohm_m2": 142}, "ground_state": {"method": "r²SCAN", "program": "dft", "energy_above_hull_meV_per_atom": 101, "magnetic_order": "none"}, "notes_on_the_results": {"notes": ["The plasma frequency is 2.25 eV in the ab plane and 1.14 along c, with a root mean square of 1.95. On their own k-mesh, these sums have 0.17 states per eV and atom at the Fermi level.", "The resistivity times λ is 55.1 × 10⁻¹⁶ Ω m² in the ab plane and 142 along c, with a harmonic mean of 69.2.", "The remaining notes are on the crystal's structure and ground state.", "The crystal lies 101 meV per atom above another structure of this formula, one built by analogy with a form of GdAuPb, in space group F-43m."]}, "run_times": {"this_property": ["r²SCAN single point with band energies, 2 runs (6 atoms, 320 k-points): 10 s (bands at 56 k-points) and 17 s (bands at 120 k-points) on 4 vCPUs (AMD EPYC).", "r²SCAN single point with band energies, 7 runs (6 atoms, 320 k-points): from 7 s (bands at 240 k-points) to 33 s (bands at 1,680 k-points) on 16 vCPUs (AMD EPYC), summing to 1.8 min.", "BoltzTraP2, band interpolation and Boltzmann transport, 5 runs (6 atoms, 6 bands): from 3 s (120 irreducible k-points) to 21 s (1,680 irreducible k-points) on 4 vCPUs (AMD EPYC), summing to 40 s.", "Together these used 34 vCPU-minutes."]}}